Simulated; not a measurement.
{"formula": "InGaAs2", "space_group": "R3m", "property": "Raman spectrum", "method": {"name": "harmonic modes at Γ, from force constants by displacements in r²SCAN+rVV10, and Born charges and Raman tensors by perturbation theory in r²SCAN, with Placzek's formula for a powder's areas at 532 nm and 300 K, off resonance", "program": "The DFT code, with our own scripts for the modes, their symmetries and their areas", "known_error": "In our tests on 40 insulators, half of 110 measured Raman lines were met within 1.4%, and nine in ten within 7%."}, "notes": ["Strongest means of largest area. Widths aren't calculated, and a narrow line may stand taller.", "Only a few kinds of bond are examined in naming a mode's motion, so it may also stretch others.", "Stability away from Γ wasn't calculated."], "caution": "Some of these results are doubtful; see the notes after them.", "values": {"lines_allowed_by_symmetry": 6, "strongest_line_cm-1": null, "strongest_line_percent_of_area": null, "strongest_line_efficiency_1e-9_per_cm_per_sr": null, "total_efficiency_1e-9_per_cm_per_sr": null, "lines": [{"frequency_cm-1": 50, "symmetry": "E", "area_percent_of_strongest": null, "kinetic_energy_and_motion": "As 43%, In 29%, Ga 28%"}, {"frequency_cm-1": 179, "symmetry": "A1", "area_percent_of_strongest": null, "kinetic_energy_and_motion": "In 47%, Ga 30%, As 24%"}, {"frequency_cm-1": 216, "symmetry": "A1", "area_percent_of_strongest": null, "kinetic_energy_and_motion": "As 84%, In 16%; stretches In–As"}, {"frequency_cm-1": 230, "symmetry": "E", "area_percent_of_strongest": null, "kinetic_energy_and_motion": "As 63%, In 33%; stretches In–As"}, {"frequency_cm-1": 235, "symmetry": "E", "area_percent_of_strongest": null, "kinetic_energy_and_motion": "As 50%, Ga 46%; stretches Ga–As"}, {"frequency_cm-1": 252, "symmetry": "A1", "area_percent_of_strongest": null, "kinetic_energy_and_motion": "Ga 50%, As 48%; stretches Ga–As"}], "optical_modes_by_where_symmetry_allows_them": {"Raman and infrared": "3A1 + 3E"}, "mean_electronic_permittivity": null}, "structure": {"cell": {"a": 4.147, "c": 20.384}, "sites": [["In", "3a", 0, 0, 0], ["Ga", "3a", 0, 0, 0.4995], ["As", "3a", 0, 0, 0.1291], ["As", "3a", 0, 0, 0.619]], "relaxed_in": "r²SCAN+rVV10", "starting_structure": "a calculated one from the Alexandria database"}, "ground_state": {"method": "r²SCAN+rVV10", "program": "dft", "energy_above_hull_meV_per_atom": 34, "magnetic_order": "none"}, "notes_on_the_results": {"notes": ["In r²SCAN+rVV10 the crystal has almost no gap, so any laser would be in resonance.", "In r²SCAN+rVV10 the least direct gap is only 0.16 eV, under our limit of 0.3 eV, below which the response to a field may not be converged.", "In r²SCAN+rVV10 the least direct gap is only 0.16 eV, under our limit of 0.7 eV, below which a response of third order depends strongly on the gap, and may not be converged. So the lines' areas, the permittivity and any longitudinal frequency are unsettled, and nothing that rests on them counts as a value.", "By the unsettled areas, the line of largest area, at 179 cm⁻¹ and of symmetry A1, has an efficiency of 82953 × 10⁻⁹ per cm and steradian, and 42% of the area of all the transverse lines. Together, they have 196446 × 10⁻⁹ per cm and steradian.", "The line at 235 cm⁻¹ is 74% as strong as the strongest, so the calculation's error could make them change places.", "In the vibration at 179 cm⁻¹, with the largest move of an atom taken as 0.1 Å, the first-order changes of length include −0.02 to +0.04 Å for Ga–As (2.44 to 2.51 Å long, and changing most at 2.51) and −0.07 to +0.07 Å for In–As (2.58 to 2.63 Å long).", "With a least direct gap of only 0.16 eV in r²SCAN+rVV10, the Raman strengths are rough, and in our test a gap of 1.2 eV gave ZnO the wrong strongest line. They grow fast as a gap narrows, so any error in the gap shows in them, and a laser of 2.33 eV that is near the real gap, or above it, gives other strengths, by resonance.", "Polar modes are given at their transverse frequencies, with only the Raman area that is scattered within about 15 cm⁻¹ of those. Their longitudinal and oblique waves scatter at other frequencies, up to 270 cm⁻¹, and are left out of the lines, the total and the shares.", "The remaining notes are on the crystal's structure and ground state.", "Another structure of this formula, one from Alexandria in space group I-42d, lies 25 meV per atom below the crystal.", "In r²SCAN+rVV10, a gap as narrow as this crystal's is often half the real one, or less."]}, "run_times": {"this_property": ["r²SCAN+rVV10 finite-difference Γ-point phonons with their ground state, 2 runs (4 atoms): 26 s (392 k-points) and 68 s (1,372 k-points) on 16 vCPUs (AMD EPYC).", "r²SCAN DFPT permittivity and Born charges with their ground state (4 atoms, 392 k-points, 1,568-point k-mesh for the density and further k-points of its own for the field's response): 50 s on 16 vCPUs (AMD EPYC).", "r²SCAN DFPT Raman tensors and χ⁽²⁾ with their ground state (4 atoms, 6×6×6 k-mesh, 15×15×15 k-mesh for the density and further k-points of its own for the field's response): 7.2 min on 16 vCPUs (AMD EPYC).", "Together these used 2.6 vCPU-hours."]}}